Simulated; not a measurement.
{"formula": "PrMn7O12", "space_group": "C2/m", "property": "magnetic moments under pressure", "method": {"name": "r²SCAN+U (U = 1.7 eV on Mn), from cells of slightly less and more volume with the shape and atoms relaxed, at 0 K", "program": "our DFT code", "known_error": "In our tests of r²SCAN on three strongly magnetic metals, the net moment's fall with pressure was within 12% of the measured one in two of them, but three times too small in YFe₂, and in 29 crystals whose d ln m/d ln V was 1 or more, another meta-GGA found no magnetic order in half, and typically differed by a factor of two in the rest; none of those tests used our PAW files with 4f in the core."}, "notes": ["The remaining notes are on the crystal's structure and ground state.", "The crystal's structure is within 0.1 Å of space group Im-3.", "Pr is calculated as trivalent, with its 4f electrons held in the core, so their moment and levels are left out. Its PAW file is pslibrary's, regenerated with an added f projector that was set by agreement with VASP.", "r²SCAN+U can choose the wrong magnetic order, or give one to a crystal that really has none."], "caution": "Some of these results are doubtful; see the notes after them.", "values": {"log_moment_slope_with_log_volume": null, "hydrostatic_bulk_modulus_GPa": null}, "structure": {"cell": {"a": 10.568, "b": 7.463, "c": 7.473, "beta": 134.81}, "sites": [["Pr", "2a", 0, 0, 0], ["Mn", "2b", 0, 0.5, 0], ["Mn", "2c", 0, 0, 0.5], ["Mn", "2d", 0, 0.5, 0.5], ["Mn", "4e", 0.25, 0.25, 0], ["Mn", "4f", 0.25, 0.25, 0.5], ["O", "4i", 0.1732, 0, 0.8662], ["O", "4i", 0.1765, 0, 0.4851], ["O", "8j", 0.0057, 0.3083, 0.8308], ["O", "8j", 0.1917, 0.3247, 0.6922]], "relaxed_in": "r²SCAN+U (U = 1.7 eV on Mn)", "starting_structure": "a calculated one from the Materials Project"}, "ground_state": {"method": "r²SCAN+U", "program": "our DFT code", "energy_above_hull_meV_per_atom": 12, "magnetic_order_without_4f_moments": "ferromagnetic", "kind_of_order_is_decided_in_this_method": false}, "notes_on_the_results": {"notes": ["Under pressure the cell's shape doesn't follow smoothly, so the numbers that follow may be far off, and don't count as results. With 2% less and more volume (steps of 0.02 in ln V), and the shape and atoms relaxed, in the same magnetic order, the pressure changes by +4.15 and −3.56 GPa, which is a bulk modulus of 193 GPa. Each 1% of volume changes a by 0.23%, b by 0.26% and c by 0.28%, and the angles too. The integral of the spin density's size, which is 1.49 μB per atom, changes by −0.48% when squeezed and by +0.24% when stretched, so d ln m/d ln V is 0.18. The net moment doesn't change.", "Its elastic constants didn't settle whether the structure is mechanically stable, and these results are for it with its symmetry kept.", "The remaining notes are on the crystal's structure and ground state.", "The crystal comes out as a metal with its U, which suits insulators: a U favours moments, and an order of charges or orbitals that would open a gap can be missed."]}, "run_times": {"this_property": ["Our DFT code, r²SCAN+U relaxation in a fixed cell, 9 runs (20 atoms, 500 k-points, spin-polarised): from 79 s (5 steps) to 5.2 min (7 steps) on 16 vCPUs, summing to 19 min."]}}